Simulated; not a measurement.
{"material": "amorphous SiO₂/largely crystalline HfO₂ with an oxide layer of 75% Be and 25% Th", "family": "dipole layers between amorphous silica and largely crystalline hafnia", "design": {"dopant": "Be", "codopant": "Th", "share": 25}, "added_cations_1e14_per_cm2": {"Be": 5.44, "Th": 1.81}, "method": "Learned potentials made this structure. NEP89 quenched the two films, and PET-MAD relaxed them, and then, with every mass set to 25 u, melted the middle of the stack at 5000 K, held it at 3200 K for 4.5 ps, cooled it to 1400 K in 9 ps and then to 100 K, and relaxed it. r²SCAN at 500 eV (PAW, Γ point, dipole correction) then relaxed it for up to 12 steps, towards 0.12 eV/Å. Atoms tagged 0 stayed where the potentials put them, and those tagged 2 moved as one body. The undoped stacks' and crystalline oxides' values were calculated beforehand in the DFT code, with the same PAW files. A threshold shift is the vacuum step of a blank, which is the same stack with a layer of HfO₂, less this stack's.", "check_against_measurements": "This method missed its check: for six elements, differences between mean shifts were 0.32 V off, where 0.25 was allowed and predicting no change gives 0.44. That supports a large change's direction, and not its size. The other quantities are unchecked. No measured shift was compared for Be. No measured shift was compared for Th.", "limits": "There is no silicon channel, gate metal or fixed charge, and the layer was put at the interface by hand. The potentials have no explicit long-range electrostatics. PET-MAD's energies favour large dipoles more than r²SCAN's do, so it probably exaggerates differences between layers. The slab's free faces can set its gap. The melt's height is fixed by an assumed volume for each oxide, which the added thickness mostly repeats.", "note": "This is one small glass. Its step scatters from glass to glass by 0.6 to 1.2 V, depending on the layer, so only the mean of many is a prediction. A state's shares are as the DFT code divides it among the atoms, and another division would give other shares.", "zero_of_the_shifts": "The blank only adds HfO₂ to HfO₂, which should shift nothing, yet its vacuum step lies 0.26 ± 0.05 V from that of the stack with no layer, for an unknown cause. So the zero of these shifts is unsure by about that much, and those from the blank were mostly more negative than the measured ones. This layer's mean shift is negative from the blank and positive from the stack with no layer, so the calculation doesn't show which way it moves a threshold.", "threshold_shift_of_all_cells_V": {"mean": -0.109, "standard_error": 0.065, "cells": 127, "mean_from_the_stack_with_no_layer": 0.157}, "r2SCAN": {"vacuum_step_hafnia_less_silica_eV": -1.658, "slab_gap_eV": 3.914, "highest_filled_state_shares": {"Si": 0.04, "O": 0.95, "Hf": 0.0, "Be": 0.02, "Th": 0.0}, "lowest_empty_state_shares": {"Si": 0.0, "O": 0.41, "Hf": 0.51, "Be": 0.0, "Th": 0.07}, "threshold_shift_V": 0.254, "largest_force_left_eV_per_angstrom": 0.492, "dopants": {"Be": {"effective_coordination_number": 3.14, "oxygen_bond_angstrom": 1.578, "share_of_its_oxygens_on_Si": 0.5, "share_of_its_oxygens_on_Hf": 0.56}, "Th": {"effective_coordination_number": 5.63, "oxygen_bond_angstrom": 2.328, "share_of_its_oxygens_on_Si": 0.25, "share_of_its_oxygens_on_Hf": 0.83}}, "Si_O_Si_bridges": 43, "oxygens_on_one_Si": 10, "O_O_bonds": 0}, "structure_from_the_learned_potentials": {"cell_angstrom": [10.5, 10.5, 28.0], "elements": "Si O Si O O Si Si O Si O O O O Si O Si O O O O Si O Si O O Si Si Si O O O O Si O O Si O O O Si O O O Si O Si O O O O O O O Si Si O O O O O O O Si Si Si O Si O O Si O O O Hf O O O Hf Hf O Hf O O O O O O O O O O Hf O O O Hf O O O Hf O O O O O Hf O O O Hf O Hf O Hf Hf O Hf O O O O O Hf Hf O Hf Hf O O O Hf O Hf Hf O O Hf O O O Hf O Hf Hf O Be O O Th Be O Be O O Be Be Be O O O Th O", "tags": "000011000110111111111010000111101010110101001101010011001110000000001100122111212212122122211111112122112221221221221211122211112212211221222111111111111111111111", "positions_angstrom": [[4.75, 7.036, 8.622], [2.42, 5.132, 5.876], [0.911, 1.338, 6.141], [9.968, 1.146, 5.372], [6.072, 0.258, 12.13], [7.323, 5.647, 9.3], [4.015, 5.354, 6.254], [6.361, 6.863, 8.832], [9.177, 10.267, 5.805], [10.128, 8.188, 9.732], [8.288, 3.222, 14.33], [8.077, 5.046, 7.974], [0.526, 2.514, 15.14], [3.551, 0.768, 10.644], [6.242, 4.972, 10.356], [9.613, 8.724, 11.204], [2.989, 4.223, 10.395], [3.011, 6.141, 17.394], [4.407, 0.888, 9.285], [2.093, 8.738, 9.536], [1.69, 4.633, 9.424], [4.184, 5.686, 7.862], [3.081, 8.323, 10.756], [8.884, 2.545, 8.087], [4.571, 6.675, 5.466], [6.017, 2.934, 6.229], [1.333, 4.062, 6.47], [7.443, 0.587, 11.277], [9.403, 7.353, 12.146], [5.565, 7.145, 12.242], [3.72, 9.746, 11.276], [9.097, 10.41, 7.445], [8.803, 5.83, 11.88], [2.568, 8.235, 5.485], [4.143, 1.997, 11.66], [8.727, 3.839, 7.113], [0.211, 9.848, 11.742], [6.992, 1.021, 9.755], [7.56, 3.459, 6.024], [2.251, 7.364, 13.601], [10.188, 4.301, 6.476], [7.382, 5.518, 12.64], [1.618, 2.688, 5.635], [0.97, 7.788, 8.838], [1.467, 6.247, 9.093], [0.431, 0.857, 11.132], [4.386, 8.223, 7.562], [8.064, 1.847, 12.02], [6.209, 0.022, 7.48], [9.873, 0.853, 9.882], [0.701, 8.116, 7.303], [10.209, 9.089, 5.284], [0.422, 4.064, 10.165], [3.558, 3.627, 11.799], [6.171, 10.5, 5.85], [0.667, 1.459, 7.74], [8.575, 5.928, 10.277], [4.754, 4.58, 12.353], [4.136, 7.324, 10.056], [5.818, 1.536, 5.389], [7.659, 10.104, 5.275], [1.819, 3.884, 7.991], [4.148, 8.184, 5.939], [5.887, 1.155, 8.59], [1.2, 8.951, 5.999], [4.926, 4.071, 5.836], [9.696, 1.158, 8.331], [5.078, 9.391, 5.349], [9.602, 4.451, 12.352], [5.924, 5.608, 11.861], [1.77, 10.483, 6.01], [5.759, 2.565, 7.799], [10.383, 9.962, 18.023], [4.282, 2.46, 22.301], [0.282, 9.464, 20.713], [7.08, 4.183, 19.071], [6.276, 3.137, 16.247], [4.171, 5.442, 18.881], [6.948, 7.71, 21.198], [2.471, 3.444, 12.972], [4.285, 5.959, 22.3], [3.139, 0.711, 22.723], [8.72, 1.945, 16.901], [5.581, 7.709, 22.67], [6.958, 7.994, 19.087], [0.284, 5.962, 20.712], [5.532, 9.463, 20.714], [4.439, 0.331, 14.109], [0.329, 4.21, 22.667], [8.058, 2.46, 20.909], [8.06, 5.961, 20.907], [8.498, 0.08, 15.88], [1.608, 7.806, 19.078], [8.198, 9.593, 11.22], [3.303, 3.097, 16.026], [4.78, 1.626, 15.574], [6.984, 0.609, 19.019], [7.975, 9.237, 17.218], [8.388, 4.211, 22.72], [2.869, 2.362, 18.085], [5.53, 2.462, 20.714], [3.14, 7.711, 22.722], [2.039, 4.221, 18.986], [5.591, 6.185, 17.738], [0.279, 2.459, 20.71], [9.534, 2.459, 22.297], [3.138, 4.211, 22.725], [1.003, 8.265, 13.98], [5.58, 4.21, 22.67], [9.537, 9.46, 22.301], [2.082, 0.881, 19.163], [9.533, 5.959, 22.298], [0.332, 0.712, 22.67], [1.973, 3.981, 14.82], [1.697, 4.211, 21.197], [2.81, 9.462, 20.91], [8.963, 9.075, 18.957], [5.533, 5.96, 20.713], [5.567, 8.535, 16.068], [7.69, 9.746, 14.333], [0.633, 4.713, 16.266], [8.391, 0.712, 22.725], [4.284, 9.461, 22.299], [6.947, 0.711, 21.199], [9.322, 7.168, 18.664], [7.5, 6.017, 18.352], [3.741, 7.755, 16.391], [2.088, 0.912, 16.706], [2.808, 2.462, 20.912], [2.811, 5.96, 20.91], [1.843, 9.675, 18.135], [5.58, 0.712, 22.672], [1.697, 0.71, 21.195], [9.382, 3.524, 15.975], [2.146, 5.864, 14.207], [8.059, 9.461, 20.916], [1.699, 7.711, 21.196], [3.932, 9.051, 17.965], [8.39, 7.708, 22.724], [0.331, 7.712, 22.668], [6.946, 4.211, 21.196], [6.407, 0.582, 16.386], [5.914, 9.645, 17.846], [6.375, 2.427, 18.142], [1.843, 8.593, 16.377], [0.873, 9.096, 15.192], [4.553, 3.601, 18.512], [4.604, 1.291, 17.785], [0.711, 5.966, 18.124], [5.182, 1.326, 12.926], [8.688, 5.136, 17.039], [6.789, 3.108, 14.735], [10.484, 10.39, 15.351], [2.471, 7.482, 11.986], [0.089, 3.571, 11.506], [0.905, 1.1, 15.716], [8.827, 2.891, 12.804], [5.676, 2.446, 13.943], [3.646, 7.908, 14.353], [0.099, 2.128, 12.084], [5.783, 8.922, 13.611], [1.963, 1.044, 10.567]]}, "structure_after_r2SCAN": {"cell_angstrom": [10.5, 10.5, 28.0], "elements": "Si O Si O O Si Si O Si O O O O Si O Si O O O O Si O Si O O Si Si Si O O O O Si O O Si O O O Si O O O Si O Si O O O O O O O Si Si O O O O O O O Si Si Si O Si O O Si O O O Hf O O O Hf Hf O Hf O O O O O O O O O O Hf O O O Hf O O O Hf O O O O O Hf O O O Hf O Hf O Hf Hf O Hf O O O O O Hf Hf O Hf Hf O O O Hf O Hf Hf O O Hf O O O Hf O Hf Hf O Be O O Th Be O Be O O Be Be Be O O O Th O", "tags": "000011000110111111111010000111101010110101001101010011001110000000001100122111212212122122211111112122112221221221221211122211112212211221222111111111111111111111", "positions_angstrom": [[4.75, 7.036, 8.622], [2.42, 5.132, 5.876], [0.911, 1.338, 6.141], [9.968, 1.146, 5.372], [6.069, 0.32, 11.887], [7.349, 5.641, 9.314], [4.015, 5.354, 6.254], [6.361, 6.863, 8.832], [9.177, 10.267, 5.805], [10.147, 8.155, 9.754], [8.597, 2.672, 14.184], [8.077, 5.046, 7.974], [0.796, 2.688, 15.066], [3.526, 0.82, 10.636], [6.283, 4.911, 10.345], [9.593, 8.693, 11.2], [3.18, 4.318, 10.203], [3.312, 6.351, 17.041], [4.423, 0.922, 9.307], [2.098, 8.779, 9.469], [1.745, 4.649, 9.414], [4.184, 5.686, 7.862], [3.092, 8.39, 10.681], [8.884, 2.545, 8.087], [4.571, 6.675, 5.466], [6.017, 2.934, 6.229], [1.333, 4.062, 6.47], [7.494, 0.53, 11.106], [9.336, 7.372, 12.173], [5.831, 7.06, 12.207], [3.701, 9.801, 11.251], [9.097, 10.41, 7.445], [8.936, 5.764, 11.935], [2.568, 8.235, 5.485], [4.073, 2.08, 11.637], [8.727, 3.839, 7.113], [0.148, 9.858, 11.746], [7.093, 1.014, 9.618], [7.56, 3.459, 6.024], [2.432, 7.51, 13.496], [10.188, 4.301, 6.476], [7.508, 5.233, 12.643], [1.618, 2.688, 5.635], [0.97, 7.788, 8.838], [1.473, 6.253, 9.081], [0.416, 0.858, 11.132], [4.386, 8.223, 7.562], [8.191, 1.73, 11.823], [6.209, 0.022, 7.48], [9.882, 0.852, 9.881], [0.701, 8.116, 7.303], [10.209, 9.089, 5.284], [0.639, 4.037, 10.353], [3.559, 3.732, 11.654], [6.171, 10.5, 5.85], [0.667, 1.459, 7.74], [8.61, 5.847, 10.327], [4.747, 4.594, 12.347], [4.183, 7.395, 10.057], [5.818, 1.536, 5.389], [7.659, 10.104, 5.275], [1.819, 3.884, 7.991], [4.148, 8.184, 5.939], [5.887, 1.155, 8.59], [1.2, 8.951, 5.999], [4.926, 4.071, 5.836], [9.696, 1.158, 8.331], [5.078, 9.391, 5.349], [9.993, 4.671, 12.564], [6.05, 5.494, 11.874], [1.77, 10.483, 6.01], [5.759, 2.565, 7.799], [10.867, 10.185, 17.715], [4.659, 2.744, 21.916], [0.658, 9.748, 20.328], [7.49, 4.519, 18.659], [6.549, 3.372, 15.872], [4.466, 5.719, 18.552], [7.325, 7.994, 20.814], [2.209, 3.722, 12.611], [4.661, 6.243, 21.915], [3.516, 0.995, 22.338], [8.908, 2.403, 16.893], [5.958, 7.992, 22.286], [7.304, 8.322, 18.642], [0.661, 6.246, 20.328], [5.909, 9.746, 20.33], [4.618, 0.417, 13.942], [0.706, 4.494, 22.283], [8.435, 2.744, 20.525], [8.437, 6.244, 20.523], [8.755, 0.514, 15.317], [2.074, 8.055, 18.749], [8.147, 9.502, 11.099], [3.586, 3.378, 15.767], [4.963, 1.769, 15.336], [7.408, 0.816, 18.651], [8.415, 9.664, 16.749], [8.765, 4.494, 22.336], [3.29, 2.687, 17.814], [5.906, 2.745, 20.329], [3.517, 7.995, 22.337], [2.41, 4.521, 18.629], [5.824, 6.535, 17.363], [0.656, 2.743, 20.325], [9.91, 2.743, 21.913], [3.514, 4.495, 22.341], [1.101, 8.249, 13.944], [5.956, 4.493, 22.286], [9.913, 9.743, 21.916], [2.413, 1.193, 18.788], [9.91, 6.243, 21.913], [0.709, 0.995, 22.285], [2.174, 4.194, 14.647], [2.074, 4.494, 20.812], [3.187, 9.745, 20.526], [9.313, 9.434, 18.506], [5.909, 6.244, 20.328], [5.968, 8.711, 15.686], [8.004, 9.975, 13.924], [0.823, 4.972, 15.961], [8.767, 0.996, 22.34], [4.661, 9.744, 21.915], [7.324, 0.994, 20.815], [9.635, 7.47, 18.186], [7.783, 6.334, 17.842], [4.134, 7.935, 16.099], [2.624, 1.089, 16.313], [3.184, 2.745, 20.527], [3.188, 6.243, 20.526], [2.322, 9.939, 17.829], [5.957, 0.996, 22.287], [2.073, 0.994, 20.811], [9.586, 3.764, 15.676], [2.591, 6.033, 14.124], [8.436, 9.745, 20.532], [2.076, 7.994, 20.812], [4.362, 9.29, 17.596], [8.767, 7.991, 22.34], [0.708, 7.996, 22.284], [7.323, 4.494, 20.812], [6.726, 0.842, 16.002], [6.334, 9.9, 17.476], [6.874, 2.698, 17.738], [2.188, 8.76, 16.151], [1.124, 9.254, 15.043], [4.939, 3.922, 18.199], [5.014, 1.578, 17.518], [1.073, 6.351, 17.725], [5.26, 1.381, 12.759], [8.764, 5.487, 16.383], [7.045, 3.064, 14.398], [10.813, 10.606, 15.108], [2.459, 7.533, 11.877], [0.599, 3.714, 11.835], [1.282, 1.268, 15.499], [9.176, 2.408, 12.685], [5.85, 2.507, 13.668], [3.844, 8.187, 14.083], [0.137, 2.11, 12.168], [6.035, 9.005, 13.358], [1.935, 1.068, 10.571]]}, "run_times": ["melt and quench of 2 cells with the learned potential PET-MAD, 64 runs (162 atoms): 2,350 to 7,315 s each on 4 vCPUs (AMD EPYC, Intel Xeon).", "r²SCAN relaxation, 128 runs (162 atoms): 141 to 1,270 s each on 16 vCPUs (AMD EPYC, Intel Xeon).", "HSE06 single point, 4 runs (162 atoms): 645 to 1,052 s each on 16 vCPUs (AMD EPYC, Intel Xeon)."]}